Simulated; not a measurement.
{"formula": "YInGa2", "space_group": "P4/mmm", "property": "plasma frequency and Fermi velocity", "method": {"name": "r²SCAN", "program": "The DFT code and BoltzTraP2 26.3.1", "known_error": "In our tests on 28 metals, its plasma frequencies missed the measured ones by 13% in the median and were mostly too high, most of all in the magnets Fe and FeSn, at 1.7 and 2.6 times the measured."}, "notes": ["BoltzTraP2 interpolated the bands from 1452 irreducible k-points. The sums over the Fermi surface are at 300 K, without spin–orbit coupling. The plasma frequency is Drude's, unscreened. All electrons are taken to have one mean free path λ, which isn't calculated. Correlations that make electrons heavier are left out."], "structure": {"cell": {"a": 4.453, "c": 4.233}, "sites": [["Y", "1a", 0, 0, 0], ["In", "1c", 0.5, 0.5, 0], ["Ga", "2e", 0, 0.5, 0.5]], "relaxed_in": "r²SCAN", "starting_structure": "a calculated one from the Alexandria database"}, "values": {"plasma_frequency_eV": 6.39, "rms_fermi_velocity_1e5_m_per_s": 9.49, "resistivity_times_mean_free_path_1e-16_ohm_m2": 12.3, "lowest_plasma_frequency_eV": 5.94, "highest_plasma_frequency_eV": 7.21, "resistivity_times_mean_free_path_along_best_axis_1e-16_ohm_m2": 9.76, "resistivity_times_mean_free_path_along_worst_axis_1e-16_ohm_m2": 14.2}, "ground_state": {"method": "r²SCAN", "program": "dft", "energy_above_hull_meV_per_atom": 69, "magnetic_order": "none"}, "notes_on_the_results": {"notes": ["The plasma frequency is 5.94 eV in the ab plane and 7.21 along c, with a root mean square of 6.39. On their own k-mesh, these sums have 0.36 states per eV and atom at the Fermi level.", "The resistivity times λ is 14.2 × 10⁻¹⁶ Ω m² in the ab plane and 9.76 along c, with a harmonic mean of 12.3."]}, "run_times": {"this_property": ["r²SCAN single point with band energies, 6 runs (4 atoms, 588 k-points): from 8 s (bands at 100 k-points) to 16 s (bands at 320 k-points) on 4 vCPUs (AMD EPYC), summing to 73 s.", "r²SCAN single point with band energies (4 atoms, 588 k-points, bands at 1,452 k-points): 8 s on 16 vCPUs (AMD EPYC).", "BoltzTraP2, band interpolation and Boltzmann transport, 4 runs (4 atoms, 3 bands): from 7 s (100 irreducible k-points) to 20 s (1,452 irreducible k-points) on 4 vCPUs (AMD EPYC), summing to 43 s.", "Together these used 9.9 vCPU-minutes."]}}